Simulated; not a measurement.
{"formula": "Ni2RuSe4", "space_group": "P-1", "property": "plasma frequency and Fermi velocity", "method": {"name": "r²SCAN", "program": "The DFT code and BoltzTraP2 26.3.1", "known_error": "In our tests on 28 metals, its plasma frequencies missed the measured ones by 13% in the median and were mostly too high, most of all in the magnets Fe and FeSn, at 1.7 and 2.6 times the measured."}, "notes": ["BoltzTraP2 interpolated the bands from 936 irreducible k-points. The sums over the Fermi surface are at 300 K, without spin–orbit coupling. The plasma frequency is Drude's, unscreened. All electrons are taken to have one mean free path λ, which isn't calculated. Correlations that make electrons heavier are left out."], "structure": {"cell": {"a": 3.865, "b": 5.971, "c": 6.055, "alpha": 63.09, "beta": 86.67, "gamma": 76.46}, "sites": [["Ni", "2i", 0.3499, 0.4606, 0.305], ["Ru", "1a", 0, 0, 0], ["Se", "2i", 0.0922, 0.7516, 0.4621], ["Se", "2i", 0.4101, 0.249, 0.0426]], "relaxed_in": "r²SCAN", "starting_structure": "a calculated one from the Alexandria database"}, "values": {"plasma_frequency_eV": 2.61, "rms_fermi_velocity_1e5_m_per_s": 2.83, "resistivity_times_mean_free_path_1e-16_ohm_m2": 22.5, "lowest_plasma_frequency_eV": 2.3, "highest_plasma_frequency_eV": 2.98, "resistivity_times_mean_free_path_along_best_axis_1e-16_ohm_m2": 18.0, "resistivity_times_mean_free_path_along_worst_axis_1e-16_ohm_m2": 29.1}, "ground_state": {"method": "r²SCAN", "program": "dft", "energy_above_hull_meV_per_atom": 74, "magnetic_order": "none"}, "notes_on_the_results": {"notes": ["The plasma frequency is 2.98 eV at 15° from [110], 2.49 at 18° from the normal to the ab plane and 2.30 at 23° from [1−10], with a root mean square of 2.61. On their own k-mesh, these sums have 0.56 states per eV and atom at the Fermi level.", "The resistivity times λ is 18.0 × 10⁻¹⁶ Ω m² at 11° from [110], 23.1 at 6° from the normal to the ab plane and 29.1 at 15° from [1−10], with a harmonic mean of 22.5."]}, "run_times": {"this_property": ["r²SCAN single point with band energies, 3 runs (7 atoms, 420 k-points): from 11 s (bands at 320 k-points) to 23 s (bands at 936 k-points) on 16 vCPUs (AMD EPYC), summing to 48 s.", "BoltzTraP2, band interpolation and Boltzmann transport, 2 runs (7 atoms, 4 bands): 4 s (338 irreducible k-points) and 7 s (936 irreducible k-points) on 4 vCPUs (AMD EPYC).", "Together these used 14 vCPU-minutes."]}}